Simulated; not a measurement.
{"formula": "La3SiN4F", "space_group": "Pnma", "property": "large polarons", "method": {"name": "r²SCAN, by Fröhlich's model and Feynman's solution of it, from the band masses, the Born charges and the vibrations at Γ", "program": "dft", "known_error": "In our tests on six simple semiconductors and halides, the electrons' coupling lay within 20% of the value that follows from measurements in five (listed by Devreese, arXiv:cond-mat/0004497) and was half of it in CuCl (whose measured phonon we took from memory), and holes, edges of d or f bands and compounds of Pb, Bi or Po weren't tested."}, "notes": ["Masses are in electron masses, at the polar phonons' energy from each band edge, and α is the Fröhlich coupling. The model leaves out short-range forces, which can trap a carrier whatever its α.", "Here k is in the reciprocal vectors of the cell that is given.", "The remaining notes are on the crystal's structure and ground state.", "The gap in r²SCAN is typically 20 to 30% too narrow, by our tests."], "caution": "Some of these results are doubtful; see the notes after them.", "structure": {"cell": {"a": 9.936, "b": 7.739, "c": 6.9}, "sites": [["La", "4c", 0.0335, 0.25, 0.0861], ["La", "8d", 0.1624, 0.0253, 0.5995], ["Si", "4c", 0.3935, 0.25, 0.809], ["N", "4c", 0.2232, 0.25, 0.8731], ["N", "4c", 0.4925, 0.25, 0.0199], ["N", "8d", 0.0777, 0.5568, 0.1906], ["F", "4c", 0.2736, 0.25, 0.3378]], "relaxed_in": "r²SCAN", "starting_structure": "a calculated one from the Materials Project"}, "values": {"electron_frohlich_coupling": 2.4, "electron_polaron_binding_meV": 140, "electron_polaron_mass_m_e": 2.5, "hole_frohlich_coupling": 2.8, "hole_polaron_binding_meV": 164, "hole_polaron_mass_m_e": 3.7, "mean_longitudinal_polar_phonon_meV": 57}, "ground_state": {"method": "r²SCAN", "program": "dft", "energy_above_hull_meV_per_atom": 0, "magnetic_order": "none"}, "notes_on_the_results": {"notes": ["ε∞ is 6.47 and ε₀ is 29.7, and 1/ε∞ − 1/ε₀, as a mean over directions, is 0.121. The longitudinal polar modes that screen most lie between 38 and 108 meV.", "Electrons, at Γ: the conductivity mass is 1.5, and α uses ⟨√m⟩² = 1.6. Summed over the polar modes, α is 2.40, and with a mean phonon of 57 meV the length √(ħ/2mω) is 6.5 Å. The polaron is bound by 140 meV, and its mass is 2.5.", "Holes, at the zone-boundary point k = (0.5, 0, 0.5): the conductivity mass is 1.7, and α uses ⟨√m⟩² = 2.1, over 2 bands. Summed over the polar modes, α is 2.80, and with a mean phonon of 56 meV the length √(ħ/2mω) is 5.7 Å. The polaron is bound by 164 meV, and its mass is 3.7. With the band's anisotropy, the coupling is taken to add to the polaron's mass as α = 3.48 would in a round band. The bands' mixing, which is left out, would make the polaron heavier. By direction and band, the masses run from about 0.95 to 18 or more, so one mass stands for them only roughly. So heavy a carrier, with so short a length, may really be a small polaron, which this model doesn't describe."]}, "run_times": {"this_property": ["r²SCAN DFPT Γ-point phonons, permittivity and Born charges with their ground state (36 atoms, 36 k-points, further k-points of its own for the field's response): 2.9 min on 16 vCPUs (AMD EPYC).", "r²SCAN single point with band energies, 2 runs (36 atoms, 24 k-points, bands at 56 k-points): 31 to 32 s each on 16 vCPUs (AMD EPYC).", "Together these used 63 vCPU-minutes."]}}